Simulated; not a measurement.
{"formula": "Ba7Ge3N2", "space_group": "Cmmm", "property": "optical response and colour of a metal", "method": {"name": "r²SCAN", "program": "dft", "known_error": "In our tests on 21 metals, its reflectance near 633 nm missed the measured one by 4 percentage points in the median, but by 19 to 28 in copper, TiN and AuAl₂, and in an earlier test by 38 in VN."}, "notes": ["The spectrum is that of independent particles, without local fields or spin–orbit coupling. The free electrons' damping isn't calculated, but taken as 0.1 eV. The transitions between bands are smeared by 0.1 eV, and their lifetimes, which would smooth peaks and dips, are left out.", "A reflectance is a flat surface's at normal incidence, and the colour is that of its mirror reflection in daylight. They and ε are means over polarisations. The film is free-standing and has that mean ε, and the sunlight is AM1.5G. The sphere is far smaller than the wavelength, and a value for a range is a mean over photon energy."], "caution": "Some of these results are doubtful; see the notes after them.", "structure": {"cell": {"a": 5.171, "b": 26.451, "c": 5.544}, "sites": [["Ba", "2a", 0, 0, 0], ["Ba", "4i", 0, 0.2046, 0], ["Ba", "4i", 0, 0.4094, 0], ["Ba", "4j", 0, 0.112, 0.5], ["Ge", "2c", 0.5, 0, 0.5], ["Ge", "4j", 0, 0.2825, 0.5], ["N", "4i", 0, 0.1095, 0]], "relaxed_in": "r²SCAN", "starting_structure": "a guess, made by putting other elements into a known structure and scaling its cell"}, "values": {"unscreened_plasma_energy_of_free_electrons_eV": null, "polarisation_of_plasmon_and_onset": "none, as they are those of the mean ε", "lowest_plasmon_eV": null, "interband_onset_eV": null, "reflectance_percent": {"450 nm": 42, "550 nm": 42, "633 nm": 42, "650 nm": 42}, "permittivity_at_633_nm": {"ε1": 8.2, "ε2": 13}, "interband_ε2": {"0.5 eV": 11, "0.75 eV": 8.1, "1 eV": 8.9, "1.25 eV": 7.6, "1.5 eV": 10, "2 eV": 13, "3 eV": 12, "5 eV": 4.3}, "colour_CIELAB": {"L*": 71, "a*": 0, "b*": -1, "C*": 1}, "sunlight_absorbed_by_an_opaque_piece_percent": 60, "daylight_through_a_10_nm_film_percent": 33, "width_of_hyperbolic_range_eV": 0.0, "absorption_of_a_small_sphere_in_water_um2_per_um3": {"400 to 700 nm": 15, "700 to 1350 nm": 4.0}, "mean_interband_ε2_from_800_to_2500_nm": 8.7}, "ground_state": {"method": "r²SCAN", "program": "dft", "energy_above_hull_meV_per_atom": 111, "magnetic_order": "none"}, "notes_on_the_results": {"notes": ["In this method it is a semimetal, whose few free carriers depend on how the Fermi level is smeared. Their plasma energy comes out about 1.1 eV (1.4 along a, 0.6 along b and 1.2 along c), which is too rough to count as a value, and the plasmon gets none either.", "Up to 8 eV, the mean ε₂ of the transitions between bands has a local peak of 14 at 1.8 eV. It is already over 1 at 0.3 eV, the lowest energy that is looked at, so no onset is given.", "At 633 nm, depending on the polarisation, it reflects 46% along a, 42% along b and 37% along c, a contrast of 9 points.", "The absorption of a small sphere of it in water has no strong, clear peak between 0.5 and 5 eV, but rises to 99 μm² per μm³ by 5 eV. The sphere's plasmon needs ε₁ near −3.5 and a small ε₂.", "From 2.55 eV to 4.19 eV, ε₁ is negative for one polarisation and positive for another, and that is the widest of several such stretches. But to count as hyperbolic it has to be larger in size than ε₂ in both, and no such range is 0.05 eV wide. Within that stretch it comes nearest at 3.08 eV, where ε is −2.4 + 10i along a, 2.2 + 14i along b and 2.9 + 12i along c."]}, "run_times": {"this_property": ["r²SCAN single point with independent-particle optics (12 atoms, 160 k-points, 80-point k-mesh for the optics, 199 bands, k·p interpolation between the k-points): 2.5 min on 4 vCPUs (AMD EPYC)."]}}